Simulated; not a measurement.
{"formula": "WFeB", "space_group": "Pnma", "property": "orbital make-up of the electronic states", "method": {"name": "r²SCAN, with Löwdin's projections of the states", "program": "our DFT code", "known_error": "In our tests on 61 crystals, our DFT code and VASP agreed within 0.05 eV on a centre and 1 point on a share nine times in ten, but another choice of orbitals often changes a share by 10 to 60% of itself, and typically moves a centre by 0.1 eV, or by 0.3 for an early metal's d and 0.7 for a metal's p."}, "notes": ["Our DFT code projects the states on free atoms' orbitals, made orthogonal by Löwdin's method, and our own script averages over energy, so counts and shares are approximate.", "A shell's centre is the mean energy of the middle 80% of its filled states, over all its element's atoms, and its marks are the means around their 10% and 90% points. Its count includes its share of the bonds, so a formally empty shell has one too.", "Energies are from the Fermi level, and states are counted down to −12 eV, or −17 for W 5d and B 2p. A shell may have gaps between its marks, so its centre is a mean and needn't be a level. Weight in a distant band can pull a mark far out, and the centre too.", "Densities of states are of both spins, and are converged to about 5%, except beside narrow peaks and in dips. Those at the Fermi level are averaged over about 0.1 eV, so beside a steep edge they take in its tail.", "The rest of the states lies in shells that aren't named, such as most elements' outer s, or in no orbital, as between the atoms. Most metals' empty p shells aren't projected on, so their neighbours' counts and shares take in part of that weight.", "These states are calculated without spin–orbit coupling, which would split W 5d.", "The remaining notes are on the crystal's structure and ground state.", "r²SCAN puts the magnetic metals Cr, Fe and Co too low in energy beside many of their compounds, so one that has been made can seem unstable, most of all where that element is among its competing phases.", "r²SCAN can give a metal moments that are too large, or that the real one lacks, and can choose the wrong order."], "values": {"filled_shells": {"W 5d": {"electrons_per_atom": 4.9, "centre_eV": -3.82, "lower_mark_eV": -7.6, "upper_mark_eV": -1.0}, "Fe 3d": {"electrons_per_atom": 6.7, "centre_eV": -3.08, "lower_mark_eV": -5.6, "upper_mark_eV": -1.0}, "B 2p": {"electrons_per_atom": 2.8, "centre_eV": -4.68, "lower_mark_eV": -7.3, "upper_mark_eV": -2.0}}, "states_at_the_fermi_level_per_eV_per_atom": 0.57, "mean_states_per_eV_per_atom_in_ranges_from_the_fermi_level": {"−1.5 to 0 eV": 0.5, "−0.3 to 0 eV": 0.46, "0 to 0.3 eV": 0.48, "0 to 1.5 eV": 0.63}, "shares_at_the_fermi_level_percent": {"Fe 3d": 53, "W 5d": 35, "B 2p": 8, "the rest": 4}, "states_at_the_fermi_level_per_eV_per_atom_of_its_element": {"W 5d": 0.59, "Fe 3d": 0.91, "B 2p": 0.14}}, "structure": {"cell": {"a": 5.798, "b": 3.145, "c": 6.884}, "sites": [["W", "4c", 0.0321, 0.25, 0.1695], ["Fe", "4c", 0.1398, 0.25, 0.5589], ["B", "4c", 0.2624, 0.25, 0.865]], "relaxed_in": "r²SCAN", "starting_structure": "a calculated one from the Materials Project"}, "ground_state": {"method": "r²SCAN", "program": "our DFT code", "energy_above_hull_meV_per_atom": 14, "magnetic_order": "antiferromagnetic"}, "notes_on_the_results": {"notes": ["Within 1.5 eV of the Fermi level the density of states, per eV and atom and averaged over about 0.1 eV, is highest (1.02) at −1.45 eV. It stays above half of that from −1.78 to −1.23 eV. Within 1.5 eV of the Fermi level it is lowest (0.36) at −0.55 eV."]}, "run_times": {"this_property": ["Our DFT code, r²SCAN single point with density of states (12 atoms, 330 k-points, 2,520-point k-mesh for the density of states, spin-polarised): 75 s on 16 vCPUs (AMD EPYC)."]}}